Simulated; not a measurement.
{"formula": "C14H12Br2O2", "space_group": "P-1", "property": "relaxed structure and formation energy", "method": {"name": "r²SCAN+rVV10", "program": "dft", "known_error": "On molecular and organic crystals with hydrogen in our tests, none with a Hubbard U, it put 14 formation energies 0.1 eV per atom below their measured enthalpies, and made volumes 5% too small, on average. Its competing phases and elements may have used any of our builds. Put on one zero, their energies agreed within 0.13 meV per atom in nine of ten, but about one magnetic run in fifty ended in another state."}, "notes": ["The hull is built from a list of measured and predicted phases of these elements, in the same method. Most of those were relaxed by a learned potential and then loosely by DFT, which in a few left the potential's cell as it was.", "The formation energy leaves out zero-point energy, which matters with so much hydrogen.", "The cohesive energy is relative to free atoms, and not to free molecules.", "An organic compound can lie far above the hull and still keep, since its bonds change only over high barriers.", "The groups are judged by their atoms' distances, and leave out bonds to metals.", "A label such as C1 counts that element's sites, in the structure's order.", "The formation energy is relative to graphite, H₂ molecules, O₂ molecules and solid Br₂.", "Our list of phases has no other structure of this formula, so none was compared.", "In a crystal of molecules, the gap in r²SCAN+rVV10 was typically 35 to 45% narrower than by G₀W₀ in our tests."], "structure": {"cell": {"a": 8.042, "b": 8.743, "c": 9.597, "alpha": 73.72, "beta": 80.7, "gamma": 72.45}, "sites": [["C", "2i", 0.0182, 0.1808, 0.1709], ["C", "2i", 0.0555, 0.6705, 0.0718], ["C", "2i", 0.0788, 0.2152, 0.8731], ["C", "2i", 0.09, 0.688, 0.9185], ["C", "2i", 0.1545, 0.0604, 0.1185], ["C", "2i", 0.1652, 0.5303, 0.1745], ["C", "2i", 0.1854, 0.0775, 0.9641], ["C", "2i", 0.1829, 0.3592, 0.4142], ["C", "2i", 0.2376, 0.5724, 0.8511], ["C", "2i", 0.2608, 0.9207, 0.21], ["C", "2i", 0.3208, 0.9543, 0.9123], ["C", "2i", 0.3088, 0.4136, 0.4779], ["C", "2i", 0.392, 0.8058, 0.1554], ["C", "2i", 0.4229, 0.8225, 1.0041], ["H", "2i", 0.0045, 0.8331, 0.7124], ["H", "2i", 0.1022, 0.2308, 0.7565], ["H", "2i", 0.0831, 0.3207, 0.4964], ["H", "2i", 0.2259, 0.6007, 0.7344], ["H", "2i", 0.2378, 0.4435, 0.8989], ["H", "2i", 0.2398, 0.5184, 0.5243], ["H", "2i", 0.2508, 0.2593, 0.3614], ["H", "2i", 0.3641, 0.5836, 0.868], ["H", "2i", 0.3722, 0.3112, 0.5641], ["H", "2i", 0.4105, 0.4477, 0.3955], ["H", "2i", 0.4713, 0.7, 0.2279], ["H", "2i", 0.5245, 0.7296, 0.9618], ["O", "2i", 0.0827, 0.4957, 0.308], ["O", "2i", 0.3134, 0.454, 0.1431], ["Br", "2i", 0.2203, 0.8878, 0.4156], ["Br", "2i", 0.362, 0.9662, 0.7094]], "relaxed_in": "r²SCAN+rVV10", "before_relaxation": {"source": "a measured one from the Crystallography Open Database", "space_group": "P-1", "cell": {"a": 8.366, "b": 8.94, "c": 9.697, "alpha": 74.9, "beta": 80.91, "gamma": 71.52}, "sites": [["C", "2i", 0.0115, 0.183, 0.1698], ["C", "2i", 0.0618, 0.67, 0.0662], ["C", "2i", 0.0691, 0.2213, 0.8741], ["C", "2i", 0.0945, 0.6883, 0.916], ["C", "2i", 0.1478, 0.0675, 0.1147], ["C", "2i", 0.1721, 0.5318, 0.1661], ["C", "2i", 0.1759, 0.0865, 0.963], ["C", "2i", 0.1954, 0.3673, 0.4049], ["C", "2i", 0.2377, 0.5752, 0.8443], ["C", "2i", 0.2558, 0.9314, 0.2025], ["C", "2i", 0.3095, 0.9677, 0.9078], ["C", "2i", 0.3128, 0.4227, 0.4637], ["C", "2i", 0.3833, 0.8226, 0.1446], ["C", "2i", 0.4113, 0.8403, 0.9958], ["H", "2i", 0.0074, 0.8287, 0.7313], ["H", "2i", 0.0877, 0.2364, 0.775], ["H", "2i", 0.1188, 0.3287, 0.4818], ["H", "2i", 0.2255, 0.6017, 0.7433], ["H", "2i", 0.2352, 0.4657, 0.8841], ["H", "2i", 0.2521, 0.5202, 0.4954], ["H", "2i", 0.2585, 0.2784, 0.3602], ["H", "2i", 0.3435, 0.5863, 0.8599], ["H", "2i", 0.3627, 0.3405, 0.5432], ["H", "2i", 0.4, 0.4435, 0.3908], ["H", "2i", 0.4529, 0.7354, 0.2043], ["H", "2i", 0.4993, 0.7652, 0.957], ["O", "2i", 0.0978, 0.5011, 0.2984], ["O", "2i", 0.3116, 0.4549, 0.1322], ["Br", "2i", 0.2192, 0.8996, 0.4041], ["Br", "2i", 0.35, 0.9834, 0.708]]}}, "values": {"formation_energy_eV_per_atom": -0.156, "energy_above_hull_meV_per_atom": 184, "cohesive_energy_eV_per_atom": 4.98, "band_gap_eV": 2.64, "gap_is_direct": false, "least_direct_gap_eV": 2.67, "density_g_per_cm3": 2.01, "volume_Å3_per_atom": 10.26, "magnetic_order": "none", "covalent_groups_of_non_metals_per_formula_unit": {"C14H12Br2O2": 1}, "dimensions_of_bonding": 0, "is_polar": false, "nearest_neighbours_Å": {"C–H": 1.08, "C–O": 1.21, "C–C": 1.37, "C–Br": 1.9}, "neighbours": {"C1, C3, C13 and C14": "1 H at 1.08 Å and 2 C at 1.37 to 1.41 Å (C–C–C 119 to 123°)", "C2, C4, C5 and C7": "3 C at 1.38 to 1.50 Å", "C6": "2 O at 1.21 and 1.34 Å (123° apart) and 1 C at 1.48 Å", "C8": "2 H at 1.09 Å (110° apart), 1 O at 1.45 Å and 1 C at 1.51 Å (O–C–C 111°)", "C9 and C12": "3 H at 1.09 Å and 1 C at 1.50 to 1.51 Å", "C10 and C11": "2 C at 1.37 to 1.42 Å (122° apart) and 1 Br at 1.90 Å", "H1, H2, H3, H4, H5, H6, H7, H8, H9, H10, H11 and H12": "1 C at 1.08 to 1.09 Å", "O1": "2 C at 1.34 and 1.45 Å (115° apart)", "O2": "1 C at 1.21 Å", "Br1 and Br2": "1 C at 1.90 Å"}, "lowest_mixture_of_other_formulas": [{"formula": "C", "share_of_atoms": 0.417}, {"formula": "(H3O)Br", "space_group": "R3m", "share_of_atoms": 0.333, "formation_energy_eV_per_atom": -0.827, "structure_is_from": "the Materials Project"}, {"formula": "CH4", "space_group": "I-43m", "share_of_atoms": 0.25, "formation_energy_eV_per_atom": -0.258, "structure_is_from": "the Materials Project"}], "energy_above_that_mixture_meV_per_atom": 184}, "measured": ["Measured at an unlisted temperature: a = 8.366 Å, b = 8.940 Å, c = 9.697 Å, α = 74.90°, β = 80.91° and γ = 71.52° (Wang et al., Organic letters, 2012; COD 1508783). The relaxed volume is 7.0% smaller. In the measured cell, the relaxed fractional coordinates put every atom but H within 0.17 Å of its measured place, and every H within 0.35 Å. A measured place of H is often rough, above all where it was found with X-rays, which hardly see H and put it too near the atom that it is bonded to."], "notes_on_the_results": {"notes": ["DFT reaches this structure both by itself and after a learned potential has taken the relaxation's first steps. No distortion of lower symmetry was looked for, except any that an order of spins or orbitals brings, so the crystal may be unstable against one.", "Its volume ends 7% smaller than in the measured structure from which it began. The calculation leaves out thermal and zero-point expansion.", "The strongest bonds, judged by their lengths, form separate C₁₄H₁₂O₂Br₂ groups, and the shortest contact between those is H–O at 2.12 Å. Between atoms other than H it is C–O at 3.19 Å.", "No moments survive from a start with parallel spins.", "The band gap is indirect, from the zone-boundary point k = (0.5, 0, 0.5) to the zone-boundary point k = (0.5, 0.5, 0.5). The least direct gap lies at a point near k = (0.54, 0.25, 0.42). Here k is in the reciprocal axes of the conventional cell."]}, "run_times": {"relaxation_and_ground_state": ["The learned potential PET-MAD, first guess at the structure, which DFT may not use (60 atoms): 33 s on 4 vCPUs (Intel Xeon).", "r²SCAN+rVV10 single point, 2 runs (60 atoms, 18 k-points, spin-polarised): 13 to 18 s each on 16 vCPUs (AMD EPYC).", "r²SCAN+rVV10 relaxation, 5 runs (60 atoms): from 15 s (18 k-points, 2 steps) to 49 s (12 k-points, 11 steps) on 16 vCPUs, summing to 2.3 min.", "r²SCAN+rVV10 single point with band energies, 3 runs (60 atoms, 18 k-points): from 10 s (bands at 30 k-points) to 24 s (bands at 98 k-points) on 16 vCPUs (AMD EPYC), summing to 48 s.", "Together these used 61 vCPU-minutes."]}}